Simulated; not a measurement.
{"formula": "Y3Mg3IrZn2", "space_group": "P-62m", "property": "electric field gradients and quadrupole couplings", "method": {"name": "r²SCAN", "program": "dft", "known_error": "These runs use's own PAW data, which differ from the ground state's."}, "notes": ["The gradients are for atoms at rest. Vzz is the tensor's principal value of largest size. A coupling is the size of eQVzz/h, for the isotope's tabulated quadrupole moment Q (Stone, IAEA, INDC(NDS)-0833, 2021).", "Spin–orbit coupling is left out, which can move the gradients at and beside Ir. In our tests it moved some heavy elements' by next to nothing, and Bi's in Bi₂Se₃ by over half."], "caution": "Some of these results are doubtful; see the notes after them.", "values": {"sites": {"Y": {"Vzz_1e21_V_per_m2": 2.88, "asymmetry": 0.82}, "Mg": {"Vzz_1e21_V_per_m2": 1.04, "asymmetry": 0.13, "isotope": "25Mg", "quadrupole_coupling_size_MHz": 4.99, "highest_NQR_line_MHz": 1.49}, "Ir": {"Vzz_1e21_V_per_m2": 1.61, "asymmetry": 0.0, "Vzz_axis": "along c", "isotope": "191Ir", "quadrupole_coupling_size_MHz": 31.7, "highest_NQR_line_MHz": 15.8}, "Zn": {"Vzz_1e21_V_per_m2": -2.23, "asymmetry": 0.0, "isotope": "67Zn", "quadrupole_coupling_size_MHz": 6.58, "highest_NQR_line_MHz": 1.97}}}, "structure": {"cell": {"a": 7.305, "c": 4.326}, "sites": [["Y", "3f", 0.3993, 0, 0], ["Mg", "3g", 0.7642, 0, 0.5], ["Ir", "1a", 0, 0, 0], ["Zn", "2d", "1/3", "2/3", 0.5]], "relaxed_in": "r²SCAN", "starting_structure": "a calculated one from the Open Quantum Materials Database"}, "ground_state": {"method": "r²SCAN", "program": "dft", "energy_above_hull_meV_per_atom": 43, "magnetic_order": "none"}, "notes_on_the_results": {"notes": ["At Ir, a coarser mesh of k-points changes the gradient by 8%.", "By Löwdin's projections in the DFT code, Ir's d orbitals hold 8.52 electrons, and dxy + dx²−y² − (dxz + dyz)/2 − dz² is −0.09, with z along the axis of Vzz. These counts move charge from anions to cations, so they compare only between sites with like neighbours, and to about 0.03 electron. A positive imbalance makes Vzz more positive, but uneven p orbitals, which aren't counted, often outweigh it.", "The gradient at Ir is less sure than the known error says.", "At Y, Mg and Zn, a coarser mesh of k-points may change the gradient by up to a quarter, or by 0.04 × 10²¹ V/m² where it is small.", "Where the asymmetry is near 1, Vzz's sign and axis say little."]}, "run_times": {"this_property": ["r²SCAN single point with electric field gradients (9 atoms, 2,299 k-points): 96 s on 4 vCPUs (Intel Xeon).", "r²SCAN single point with electric field gradients on a coarser k-mesh as a check (9 atoms, 1,215 k-points): 79 s on 4 vCPUs (Intel Xeon).", "r²SCAN single point (9 atoms, 588 k-points): 29 s on 4 vCPUs (AMD EPYC).", "Together these used 14 vCPU-minutes."]}}